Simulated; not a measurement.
{"subject": "Diffusion of Cu in place of Si, with one Si vacancy, along the coincidence interface of tetragonal MoSi2(110) with Si-terminated 3C-SiC(111)", "series": ["Vacancies, alone or with a guest, diffusing along the coincidence interface of tetragonal MoSi2(110) with Si-terminated 3C-SiC(111), in which the moving element changes", "Diffusion of Cu in place of Si, with one Si vacancy, along interfaces of MoSi2 (C11b), in which the liner or cap changes"], "method": "Plane-wave PAW r²SCAN, at a cutoff of 450 eV, with no spin–orbit coupling, zero-point energy, tunnelling or entropy. The periodic cell has 144 sites and one defect, 9.0 Å from its images. Its size is fixed, as are the atoms at its second interface, 13.5 Å away through the MoSi2 and 10.5 Å on the other side. The perfect crystal's cell has 81 sites, and meshes that are about as dense. The perfect crystal's lowest form was also relaxed in r²SCAN in a cell of 432 sites. That changes its lowest energy by -0.67 eV in r²SCAN, -0.64 eV in PBEsol and -0.63 eV in RPBE, and the segregation energies count from there. The perfect crystal's barriers are still the smaller cell's. A learned potential proposed the defect's forms and the hops between them, some of several atoms at once, from 4.5 Å into the MoSi2, where heights are negative, to 1.0 Å beyond the interface. Any Si site of the SiC in that zone counted as the wire's do. The guest wasn't tried on the other sites of the SiC or inside that, where it may lie lower. An optimiser of ours then relaxed on r²SCAN's forces the forms that might be lowest, and the forms and saddles of the lowest routes, aiming at 0.03 eV/Å, on 6 k-points and with a Gaussian smearing of 0.25 eV. Those runs had no spin. For some lesser hop it found only a path that stays under the route's top, and no saddle. Hops in which atoms pass from site to site in a ring round the cell, or that take an antisite about half its width from the rest of the defect, were left out. Each relaxed hop was traced from end to end, in steps that move no atom by more than about 1 Å, so a short one may have no points but its ends and its top. No frequencies were calculated. Each energy is a single point on 35 k-points, with a search for lower electronic states, extrapolated from a smearing of 0.15 eV. There the program solves a few k-points and interpolates to the rest, and the search's trials take a coarser mesh. The other methods are such single points on r²SCAN's deciding structures, on 35 k-points, scaled to their own volume of MoSi2: PBEsol (390 eV, lengths × 0.9978) and RPBE (390 eV, lengths × 1.0101). Lengths, charges and moments are r²SCAN's. A route is a chain of hops that carries Cu on without end, at least partly along the named direction, and its migration barrier is its highest point over that defect's lowest form. A guest and its vacancy or extra atom travel together, within about half the cell's width, so routes on which they part are left out. Of the host's atoms only Si was sent from site to site, so forms and routes with antisites weren't sought, though any that turned up count. They could raise or lower the barrier. Each migration barrier counts from the lowest state in its own cell, so where the interface binds the mover it can have a higher one than the crystal and still carry more.", "known_errors": "In random cases without a gap, a second search, twice as hard and on another potential, changed the easiest direction's value by 0.03 eV on average (2% of the mean value), and by over 0.1 eV in 4 of 32, and the other direction's by 0.02 eV on average (1% of the mean value), and by over 0.1 eV in 3 of 32. In tests, mostly of metals' grain boundaries, a new search in a cell of about twice the area changed the easiest direction's value by 0.15 eV on average (8% of the mean value), and by over 0.1 eV in 7 of 12, and the other direction's by 0.13 eV on average (6% of the mean value), and by over 0.1 eV in 3 of 11. One ordered boundary or interface at 0 K isn't a real one, which is more disordered and has many routes. In MoSi2 and WSi2 a defect's energy can converge slowly with the cell's size. So a weak binding's sign may differ at a lower coverage. ", "lab_check": "This sort missed its lab check, of activation energies along wires' interfaces. Differences between liners or caps were off by 0.39 eV, or 128% of their measured size. Real liners and caps are often amorphous, and ours are crystals.", "clean_interface": {"method": "r²SCAN", "surface_cells_of_wire_and_partner": [4, 9], "angle_between_their_shortest_lattice_vectors_deg": 0.1, "wire_strain_percent": 0, "partner_principal_strains_percent": [-2.0, -2.3], "wire_thickness_A": 13.5, "partner_thickness_A": 10.5, "wire_atoms_in_a_full_layer": 12, "wire_atoms_added_at_the_interface": 0, "wires_outer_layers": [{"atoms": 12, "spacing_from_the_partners_first_layer_A": 2.42}], "pairs_across_the_interface": {"Mo-C": {"shortest_A": 3.04}, "Mo-Si": {"shortest_A": 2.52, "within_3.18_A": {"pairs_per_nm2": 9.9, "mean_A": 2.78}}, "Si-C": {"shortest_A": 3.09}, "Si-Si": {"shortest_A": 2.34, "within_2.66_A": {"pairs_per_nm2": 2.8, "mean_A": 2.4}}}, "work_of_separation_J_m2": 3.28, "work_of_parting_one_layer_within_the_wire_J_m2": 4.05, "found_by": "learned potentials' searches over translations and the number of the wire's formula units, with the lowest forms relaxed in r²SCAN. The orientation and termination were chosen, and the interface was kept sharp."}, "in_the_perfect_crystal": [{"defect": "Cu in place of Si, with one Si vacancy", "searched": {"PET-MAD": {"starts": 42, "forms": 12, "paths": 11}, "r²SCAN": {"forms": 7, "paths": 2}}, "forms": [{"form": "A", "Cu": {"neighbours_A": {"Si": [2.45, 2.45, 2.53, 2.58, 3.15, 3.15, 3.18, 3.18], "Mo": [2.65, 2.68, 2.7, 2.7, 2.73]}, "next_atom_beyond_those_A": 4.11, "Voronoi_volume_A3": 14.7, "from_the_nearest_Si_site_A": 0.09, "Bader_charge_e": -0.15}, "emptiest_Si_site_before_it_was_emptied": {"neighbours_A": {"Si": [2.58, 2.63, 2.63, 2.63, 2.63, 3.2, 3.2, 3.2, 3.2], "Mo": [2.6, 2.6, 2.6, 2.6, 2.62]}, "next_atom_beyond_those_A": 4.11, "Voronoi_volume_A3": 13.4}, "nearest_atom_to_that_site_now_A": 2.48, "Cu_to_that_A": 2.56, "over_the_lowest_form_eV": {"r²SCAN": 0.0}}, {"form": "B", "Cu": {"neighbours_A": {"Si": [2.52, 2.52, 2.52, 2.52, 2.54, 3.17, 3.17, 3.18, 3.18], "Mo": [2.65, 2.69, 2.69, 2.69, 2.69]}, "next_atom_beyond_those_A": 4.07, "Voronoi_volume_A3": 13.2, "from_the_nearest_Si_site_A": 0.06, "Bader_charge_e": -0.18}, "emptiest_Si_site_before_it_was_emptied": {"neighbours_A": {"Si": [2.58, 2.63, 2.63, 2.63, 2.63, 3.2, 3.2, 3.2, 3.2], "Mo": [2.6, 2.6, 2.6, 2.6, 2.62]}, "next_atom_beyond_those_A": 4.11, "Voronoi_volume_A3": 13.4}, "nearest_atom_to_that_site_now_A": 2.48, "Cu_to_that_A": 6.36, "over_the_lowest_form_eV": {"r²SCAN": 0.13}}, {"form": "C", "Cu": {"neighbours_A": {"Si": [2.52, 2.52, 2.52, 2.52, 2.53, 3.16, 3.17, 3.17, 3.17], "Mo": [2.65, 2.69, 2.69, 2.69, 2.69]}, "next_atom_beyond_those_A": 4.07, "Voronoi_volume_A3": 13.1, "from_the_nearest_Si_site_A": 0.05, "Bader_charge_e": -0.18}, "emptiest_Si_site_before_it_was_emptied": {"neighbours_A": {"Si": [2.58, 2.63, 2.63, 2.63, 2.63, 3.2, 3.2, 3.2, 3.2], "Mo": [2.6, 2.6, 2.6, 2.6, 2.62]}, "next_atom_beyond_those_A": 4.11, "Voronoi_volume_A3": 13.4}, "nearest_atom_to_that_site_now_A": 2.46, "Cu_to_that_A": 6.1, "over_the_lowest_form_eV": {"r²SCAN": 0.16}}, {"form": "D", "Cu": {"neighbours_A": {"Si": [2.47, 2.48, 2.5, 2.56, 2.56], "Mo": [2.66, 2.66, 2.67, 2.73, 2.73]}, "next_atom_beyond_those_A": 3.17, "Voronoi_volume_A3": 13.3, "from_the_nearest_Si_site_A": 0.09, "Bader_charge_e": -0.21}, "emptiest_Si_site_before_it_was_emptied": {"neighbours_A": {"Si": [2.58, 2.63, 2.63, 2.63, 2.63, 3.2, 3.2, 3.2, 3.2], "Mo": [2.6, 2.6, 2.6, 2.6, 2.62]}, "next_atom_beyond_those_A": 4.11, "Voronoi_volume_A3": 13.4}, "nearest_atom_to_that_site_now_A": 2.47, "Cu_to_that_A": 3.12, "over_the_lowest_form_eV": {"r²SCAN": 0.32}}], "main_hops": [{"hop": 1, "between_forms": ["A", "A"], "atoms_that_move_A": [["Cu", 2.5]], "Cu_at_the_top": {"neighbours_A": {"Mo": [2.46, 2.46], "Si": [2.53, 2.53, 2.53, 2.53]}, "next_atom_beyond_those_A": 3.19, "Voronoi_volume_A3": 16.3, "Bader_charge_e": -0.02}, "top_over_its_two_ends_eV": {"r²SCAN": [0.34, 0.34]}, "top_over_the_lowest_form_eV": {"r²SCAN": 0.34}}, {"hop": 2, "between_forms": ["D", "A"], "atoms_that_move_A": [["Si", 2.52]], "Si_at_the_top": {"neighbours_A": {"Cu": [2.33], "Mo": [2.39, 2.4], "Si": [2.42]}, "next_atom_beyond_those_A": 2.8, "Voronoi_volume_A3": 16.4, "Bader_charge_e": 0.05}, "top_over_its_two_ends_eV": {"r²SCAN": [0.27, 0.59]}, "top_over_the_lowest_form_eV": {"r²SCAN": 0.59}}], "lowest_route_in_any_direction": {"hops_in_a_repeat": 10, "repeat_A": 4.53, "highest_hop": 2}}], "at_the_interface": [{"defect": "Cu in place of Si, with one Si vacancy", "searched": {"PET-MAD": {"starts": 272, "forms": 235, "paths": 302}, "r²SCAN": {"forms": 33, "paths": 23, "further_tops_looked_at": 9}}, "forms": [{"form": "A", "Cu": {"height_A": -1.08, "neighbours_A": {"Si": [2.37, 2.58, 2.64, 2.68, 2.78], "Mo": [2.53, 2.62, 2.63, 2.74]}, "next_atom_beyond_those_A": 3.16, "Voronoi_volume_A3": 14.3, "from_the_nearest_Si_site_A": 0.11, "Bader_charge_e": -0.28}, "emptiest_Si_site_before_it_was_emptied": {"height_A": -1.27, "neighbours_A": {"Si": [2.52, 2.56, 2.57, 2.62, 2.87, 2.93, 3.14, 3.18], "Mo": [2.58, 2.61, 2.63, 2.63], "C": [3.15]}, "next_atom_beyond_those_A": 3.47, "Voronoi_volume_A3": 14.1}, "nearest_atom_to_that_site_now_A": 2.37, "Cu_to_that_A": 4.49, "over_the_lowest_form_eV": {"r²SCAN": 0.0}}, {"form": "B", "Cu": {"height_A": -1.09, "neighbours_A": {"Si": [2.31, 2.55, 2.58, 2.63], "Mo": [2.65, 2.65, 2.71, 2.74]}, "next_atom_beyond_those_A": 3.17, "Voronoi_volume_A3": 15.4, "from_the_nearest_Si_site_A": 0.23, "Bader_charge_e": -0.28}, "emptiest_Si_site_before_it_was_emptied": {"height_A": -1.27, "neighbours_A": {"Si": [2.52, 2.56, 2.57, 2.62, 2.87, 2.93, 3.14, 3.18], "Mo": [2.58, 2.61, 2.63, 2.63], "C": [3.15]}, "next_atom_beyond_those_A": 3.47, "Voronoi_volume_A3": 14.1}, "nearest_atom_to_that_site_now_A": 2.37, "Cu_to_that_A": 2.84, "over_the_lowest_form_eV": {"r²SCAN": 0.03}}, {"form": "C", "Cu": {"height_A": -1.09, "neighbours_A": {"Si": [2.39, 2.57, 2.63, 2.65], "Mo": [2.59, 2.66, 2.73, 2.8]}, "next_atom_beyond_those_A": 3.11, "Voronoi_volume_A3": 15.7, "from_the_nearest_Si_site_A": 0.3, "Bader_charge_e": -0.2}, "emptiest_Si_site_before_it_was_emptied": {"height_A": -1.27, "neighbours_A": {"Si": [2.52, 2.56, 2.57, 2.62, 2.87, 2.93, 3.14, 3.18], "Mo": [2.58, 2.61, 2.63, 2.63], "C": [3.15]}, "next_atom_beyond_those_A": 3.47, "Voronoi_volume_A3": 14.1}, "nearest_atom_to_that_site_now_A": 2.35, "Cu_to_that_A": 2.44, "over_the_lowest_form_eV": {"r²SCAN": 0.1}}, {"form": "D", "Cu": {"height_A": -1.1, "neighbours_A": {"Si": [2.3, 2.54, 2.58, 2.61], "Mo": [2.64, 2.69, 2.7, 2.72]}, "next_atom_beyond_those_A": 3.11, "Voronoi_volume_A3": 15.4, "from_the_nearest_Si_site_A": 0.42, "Bader_charge_e": -0.3}, "emptiest_Si_site_before_it_was_emptied": {"height_A": -1.15, "neighbours_A": {"Si": [2.57, 2.62, 2.63, 2.67, 2.7, 2.93], "Mo": [2.57, 2.62, 2.65, 2.65]}, "next_atom_beyond_those_A": 3.21, "Voronoi_volume_A3": 14.2}, "nearest_atom_to_that_site_now_A": 2.24, "Cu_to_that_A": 3.07, "over_the_lowest_form_eV": {"r²SCAN": 0.74}}, {"form": "E", "Cu": {"height_A": -0.84, "neighbours_A": {"Si": [2.59, 2.62, 2.66, 2.68, 2.69, 2.8], "Mo": [2.64, 2.64, 2.85, 3.01], "C": [2.73]}, "next_atom_beyond_those_A": 3.34, "Voronoi_volume_A3": 15.5, "from_the_nearest_Si_site_A": 0.54, "Bader_charge_e": -0.13}, "emptiest_Si_site_before_it_was_emptied": {"height_A": -1.04, "neighbours_A": {"Si": [2.34, 2.62, 2.66, 2.67, 2.7], "Mo": [2.61, 2.62, 2.69, 2.71]}, "next_atom_beyond_those_A": 3.28, "Voronoi_volume_A3": 14.3}, "nearest_atom_to_that_site_now_A": 2.22, "Cu_to_that_A": 2.29, "over_the_lowest_form_eV": {"r²SCAN": 0.77}}, {"form": "F", "Cu": {"height_A": -0.98, "neighbours_A": {"Si": [2.48, 2.52, 2.62, 2.67, 2.7, 2.72], "Mo": [2.68, 2.7, 2.73, 2.85], "C": [2.92]}, "next_atom_beyond_those_A": 3.26, "Voronoi_volume_A3": 14.3, "from_the_nearest_Si_site_A": 0.3, "Bader_charge_e": -0.07}, "emptiest_Si_site_before_it_was_emptied": {"height_A": -1.14, "neighbours_A": {"Mo": [2.58, 2.63, 2.63, 2.69], "Si": [2.58, 2.63, 2.66, 2.66, 2.69]}, "next_atom_beyond_those_A": 2.96, "Voronoi_volume_A3": 14.4}, "nearest_atom_to_that_site_now_A": 2.53, "Cu_to_that_A": 4.47, "over_the_lowest_form_eV": {"r²SCAN": 1.02}}, {"form": "G", "Cu": {"height_A": -1.03, "neighbours_A": {"Si": [2.4, 2.49, 2.54, 2.55], "Mo": [2.67, 2.68, 2.72, 2.82]}, "next_atom_beyond_those_A": 3.07, "Voronoi_volume_A3": 15.4, "from_the_nearest_Si_site_A": 0.34, "Bader_charge_e": -0.16}, "emptiest_Si_site_before_it_was_emptied": {"height_A": -1.04, "neighbours_A": {"Si": [2.34, 2.62, 2.66, 2.67, 2.7], "Mo": [2.61, 2.62, 2.69, 2.71]}, "next_atom_beyond_those_A": 3.28, "Voronoi_volume_A3": 14.3}, "nearest_atom_to_that_site_now_A": 2.27, "Cu_to_that_A": 2.85, "over_the_lowest_form_eV": {"r²SCAN": 1.09}}], "main_hops": [{"hop": 1, "between_forms": ["D", "G"], "atoms_that_move_A": [["Cu", 3.26]], "Cu_at_the_top": {"height_A": -1.37, "neighbours_A": {"Si": [2.33, 2.5, 2.81], "Mo": [2.55, 2.55]}, "next_atom_beyond_those_A": 3.03, "Voronoi_volume_A3": 17.5, "Bader_charge_e": -0.13}, "top_over_its_two_ends_eV": {"r²SCAN": [1.01, 0.66]}, "top_over_the_lowest_form_eV": {"r²SCAN": 1.75}}, {"hop": 2, "between_forms": ["F", "E"], "atoms_that_move_A": [["Si", 2.59]], "Si_at_the_top": {"height_A": -0.99, "neighbours_A": {"Mo": [2.39, 2.43, 2.53], "Si": [2.59]}, "next_atom_beyond_those_A": 2.85, "Voronoi_volume_A3": 18.1, "Bader_charge_e": -0.13}, "top_over_its_two_ends_eV": {"r²SCAN": [0.77, 1.02]}, "top_over_the_lowest_form_eV": {"r²SCAN": 1.79}}], "lowest_route_along_[-111]": {"hops_in_a_repeat": 24, "repeat_A": {"[-111]": 4.54, "the normal to [-111]": 7.84}, "highest_hop": 2, "migration_barrier_eV": {"r²SCAN": 1.79, "PBEsol": 1.67, "RPBE": 1.57}}, "lowest_route_along_the_normal_to_[-111]": {"hops_in_a_repeat": 24, "repeat_A": {"[-111]": 4.54, "the normal to [-111]": 7.84}, "highest_hop": 2, "migration_barrier_eV": {"r²SCAN": 1.79, "PBEsol": 1.67, "RPBE": 1.57}}}], "result": {"along [-111]": {"migration_barrier_eV": {"r²SCAN": 1.79, "PBEsol": 1.67, "RPBE": 1.57}}, "along the normal to [-111]": {"migration_barrier_eV": {"r²SCAN": 1.79, "PBEsol": 1.67, "RPBE": 1.57}}, "segregation_energy_eV_negative_if_bound": {"r²SCAN": -1.65, "PBEsol": -1.32, "RPBE": -1.29}, "easiest_top_over_the_lowest_state_in_the_perfect_crystal_eV": {"r²SCAN": 0.14, "PBEsol": 0.35, "RPBE": 0.28}, "easiest_direction_less_the_perfect_crystal_eV": {"r²SCAN": 1.2, "PBEsol": 1.16, "RPBE": 1.08}, "with_the_segregation_energy_counted": {"about": "That difference plus the segregation energy is the change in the activation energy of the flux that this defect carries, while it's dilute and in equilibrium with the perfect crystal. A strongly bound one soon fills its sites, and then gains less. Another defect may carry more."}, "log10_rates": {"about": "The common logarithm of (kT/h) exp(−E/kT), per second, with that migration barrier as E. The prefactor is assumed, and entropies and correlation are left out, so it may be off by a few powers of ten. It's for a defect that is already there.", "at_100_C": {"easiest direction": {"r²SCAN": -11.3, "PBEsol": -9.7, "RPBE": -8.3, "spread": 3.0}}, "at_400_C": {"easiest direction": {"r²SCAN": -0.3, "PBEsol": 0.6, "RPBE": 1.4, "spread": 1.7}}}}, "structures": {"of": "Cu in place of Si, with one Si vacancy, at the interface, relaxed in r²SCAN", "cell_A": [[9.0347, 0.0, 0.0], [4.4959, 7.8367, 0.0], [-0.4958, 0.0552, 24.0466]], "interface_at_z_A": 12.02, "symbols": "Mo Mo Mo Mo C C C C C C C C C Si Si Si Si Si Si Si Si Si Si Si Si Si Si Si Si Si Mo Mo Mo Mo Mo Mo Mo Mo Mo Mo Mo Mo Mo Mo Mo Mo Mo Mo Mo Mo C C C C C C C C C C C C C C C C C C C C C C C C C C C Si Si Si Si Si Si Si Si Si Si Si Si Si Si Si Si Si Si Si Si Si Si Si Si Si Si Si Si Si Si Si Si Si Si Si Si Si Si Si Si Si Si Si Si Si Si Si Si Si Si Si Si Si Si Si Si Si Si Si Si Si Si Si Si Si Cu", "lowest_form_A": [[0.6, 0.37, 23.58], [5.13, 0.35, 23.55], [2.84, 4.3, 23.55], [7.38, 4.29, 23.73], [2.94, 1.72, 21.39], [5.98, 6.99, 21.56], [4.38, 4.33, 21.5], [9.02, 1.74, 21.56], [11.99, 6.96, 21.32], [10.52, 4.35, 21.49], [5.92, 1.68, 21.5], [8.99, 6.99, 21.49], [7.46, 4.34, 21.49], [2.88, 1.68, 23.28], [9.58, 2.96, 23.5], [7.33, 1.66, 23.64], [5.14, 2.99, 23.62], [5.07, 5.56, 23.64], [11.91, 6.91, 23.2], [9.64, 5.6, 23.67], [7.32, 6.86, 23.5], [4.45, 2.6, 20.82], [7.48, 7.83, 20.81], [5.95, 5.2, 20.93], [1.46, 2.62, 20.82], [4.48, 7.85, 20.84], [2.94, 5.21, 20.77], [7.46, 2.6, 20.94], [10.46, 7.82, 20.77], [8.96, 5.22, 20.91], [6.73, 6.17, 1.81], [11.25, 6.17, 1.81], [4.47, 2.25, 1.78], [9.0, 2.25, 1.81], [7.86, 4.19, 4.07], [3.34, 4.19, 4.04], [5.61, 0.28, 4.04], [1.1, 0.27, 4.04], [9.0, 2.22, 6.3], [4.49, 2.22, 6.28], [11.25, 6.13, 6.29], [6.74, 6.13, 6.31], [1.11, 0.25, 8.52], [5.64, 0.26, 8.49], [3.34, 4.14, 8.51], [7.88, 4.15, 8.6], [6.62, 6.05, 10.8], [11.34, 6.04, 10.8], [4.47, 2.22, 10.66], [9.01, 2.23, 10.93], [7.49, 4.4, 13.96], [6.0, 1.79, 13.88], [8.97, 7.03, 13.8], [4.47, 4.4, 13.83], [2.94, 1.78, 13.84], [5.96, 7.01, 13.92], [10.47, 4.39, 13.92], [8.98, 1.76, 13.95], [11.99, 7.01, 13.92], [7.47, 6.12, 16.43], [5.97, 3.51, 16.43], [4.46, 0.9, 16.38], [4.46, 6.11, 16.42], [2.96, 3.5, 16.39], [1.47, 0.9, 16.43], [10.46, 6.12, 16.4], [8.98, 3.5, 16.46], [7.48, 0.89, 16.44], [7.46, 7.84, 18.93], [5.94, 5.24, 19.0], [4.46, 2.62, 18.93], [4.46, 7.85, 18.94], [2.94, 5.23, 18.89], [1.44, 2.63, 18.94], [10.46, 7.84, 18.9], [8.98, 5.24, 18.99], [7.47, 2.6, 19.01], [8.99, 7.49, 1.74], [2.21, 0.94, 1.71], [4.48, 7.49, 1.72], [6.73, 0.91, 1.77], [6.74, 3.56, 1.83], [4.44, 4.86, 1.77], [2.24, 3.55, 1.74], [8.99, 4.86, 1.83], [10.14, 5.51, 4.04], [7.85, 6.8, 4.04], [5.61, 5.51, 4.04], [12.37, 6.8, 4.04], [7.88, 1.58, 4.04], [5.59, 2.87, 4.03], [3.36, 1.58, 4.02], [10.12, 2.88, 4.04], [2.22, 3.53, 6.3], [8.99, 4.82, 6.34], [6.75, 3.53, 6.31], [4.46, 4.82, 6.31], [4.47, 7.44, 6.3], [6.74, 0.9, 6.32], [8.99, 7.44, 6.3], [2.22, 0.9, 6.3], [3.37, 1.51, 8.54], [10.11, 2.84, 8.61], [7.9, 1.52, 8.61], [5.61, 2.86, 8.55], [5.61, 5.49, 8.58], [12.39, 6.77, 8.63], [10.13, 5.51, 8.65], [7.89, 6.77, 8.63], [2.26, 0.83, 10.72], [6.6, 0.8, 10.77], [6.71, 3.45, 10.85], [4.47, 4.77, 10.72], [2.26, 3.46, 10.83], [9.0, 4.83, 10.86], [8.97, 5.26, 13.25], [7.52, 2.69, 13.28], [10.51, 7.89, 13.2], [6.03, 5.27, 13.22], [4.47, 2.65, 13.16], [7.43, 7.87, 13.19], [2.92, 5.26, 13.21], [1.4, 2.66, 13.26], [4.45, 7.87, 13.3], [8.97, 7.0, 15.74], [7.48, 4.38, 15.82], [5.99, 1.78, 15.77], [5.96, 6.99, 15.81], [4.47, 4.38, 15.74], [2.95, 1.77, 15.74], [11.98, 6.99, 15.8], [10.47, 4.37, 15.79], [8.98, 1.76, 15.84], [4.46, 0.88, 18.27], [7.46, 6.1, 18.33], [5.97, 3.5, 18.34], [1.46, 0.88, 18.31], [4.46, 6.1, 18.31], [2.96, 3.49, 18.28], [7.48, 0.88, 18.32], [10.46, 6.1, 18.29], [8.96, 3.49, 18.35], [4.45, 7.54, 10.95]], "top_of_the_easiest_route_A": [[0.6, 0.37, 23.58], [5.13, 0.35, 23.55], [2.84, 4.3, 23.55], [7.38, 4.29, 23.73], [2.94, 1.72, 21.39], [5.98, 6.99, 21.56], [4.38, 4.33, 21.5], [9.02, 1.74, 21.56], [11.99, 6.96, 21.32], [10.52, 4.35, 21.49], [5.92, 1.68, 21.5], [8.99, 6.99, 21.49], [7.46, 4.34, 21.49], [2.88, 1.68, 23.28], [9.58, 2.96, 23.5], [7.33, 1.66, 23.64], [5.14, 2.99, 23.62], [5.07, 5.56, 23.64], [11.91, 6.91, 23.2], [9.64, 5.6, 23.67], [7.32, 6.86, 23.5], [4.45, 2.6, 20.82], [7.48, 7.83, 20.81], [5.95, 5.2, 20.93], [1.46, 2.62, 20.82], [4.48, 7.85, 20.84], [2.94, 5.21, 20.77], [7.46, 2.6, 20.94], [10.46, 7.82, 20.77], [8.96, 5.22, 20.91], [6.73, 6.16, 1.81], [11.25, 6.16, 1.81], [4.47, 2.23, 1.78], [9.0, 2.24, 1.81], [7.87, 4.17, 4.06], [3.35, 4.17, 4.04], [5.62, 0.25, 4.04], [1.1, 0.25, 4.04], [9.01, 2.18, 6.3], [4.49, 2.18, 6.27], [11.25, 6.11, 6.29], [6.73, 6.11, 6.3], [1.11, 0.2, 8.56], [5.64, 0.21, 8.52], [3.34, 4.12, 8.5], [7.87, 4.11, 8.51], [6.65, 6.06, 10.82], [11.28, 6.0, 10.76], [4.52, 2.24, 10.64], [9.1, 1.94, 10.96], [7.48, 4.43, 13.94], [6.0, 1.81, 13.87], [8.98, 7.05, 13.88], [4.46, 4.43, 13.82], [2.94, 1.8, 13.83], [5.96, 7.04, 13.95], [10.45, 4.42, 13.86], [8.98, 1.81, 14.0], [12.01, 7.04, 13.91], [7.47, 6.14, 16.45], [5.96, 3.53, 16.43], [4.46, 0.92, 16.39], [4.46, 6.13, 16.42], [2.95, 3.52, 16.37], [1.47, 0.92, 16.44], [10.47, 6.13, 16.4], [8.97, 3.53, 16.47], [7.48, 0.91, 16.45], [7.46, 7.84, 18.94], [5.94, 5.25, 19.0], [4.46, 2.63, 18.93], [4.46, 7.86, 18.95], [2.94, 5.24, 18.89], [1.44, 2.64, 18.94], [10.46, 7.85, 18.9], [8.98, 5.25, 18.99], [7.46, 2.61, 19.0], [8.99, 7.48, 1.74], [2.21, 0.92, 1.71], [4.49, 7.48, 1.71], [6.73, 0.9, 1.77], [6.74, 3.55, 1.83], [4.44, 4.85, 1.77], [2.24, 3.54, 1.74], [8.99, 4.85, 1.83], [10.14, 5.49, 4.03], [7.85, 6.78, 4.04], [5.62, 5.48, 4.04], [12.37, 6.78, 4.04], [7.89, 1.56, 4.04], [5.59, 2.85, 4.03], [3.36, 1.56, 4.01], [10.12, 2.86, 4.04], [2.23, 3.49, 6.3], [8.99, 4.8, 6.32], [6.75, 3.5, 6.3], [4.47, 4.79, 6.29], [4.49, 7.41, 6.3], [6.74, 0.88, 6.3], [8.99, 7.41, 6.3], [2.22, 0.87, 6.3], [3.4, 1.5, 8.51], [10.11, 2.8, 8.63], [7.9, 1.5, 8.59], [5.63, 2.84, 8.51], [5.62, 5.43, 8.58], [12.35, 6.71, 8.57], [10.12, 5.42, 8.6], [7.9, 6.72, 8.64], [2.42, 0.87, 10.69], [4.4, 7.26, 10.8], [6.63, 0.77, 10.78], [4.46, 4.73, 10.75], [2.25, 3.44, 10.8], [7.7, 3.92, 11.03], [8.95, 5.32, 13.18], [7.52, 2.69, 13.3], [10.51, 7.89, 13.22], [6.01, 5.32, 13.21], [4.47, 2.67, 13.14], [7.44, 7.88, 13.25], [2.91, 5.3, 13.17], [1.4, 2.66, 13.24], [4.48, 7.93, 13.31], [8.97, 7.02, 15.79], [7.48, 4.4, 15.82], [5.98, 1.79, 15.78], [5.96, 7.01, 15.82], [4.46, 4.4, 15.73], [2.95, 1.78, 15.74], [12.0, 7.01, 15.8], [10.46, 4.39, 15.76], [8.98, 1.79, 15.86], [4.46, 0.89, 18.28], [7.46, 6.1, 18.34], [5.97, 3.51, 18.34], [1.47, 0.9, 18.32], [4.46, 6.11, 18.31], [2.95, 3.5, 18.27], [7.48, 0.89, 18.33], [10.47, 6.11, 18.29], [8.96, 3.51, 18.36], [8.98, 7.35, 11.09]]}, "run_times": ["search for forms and paths on the learned potential PET-MAD (143 atoms): 1,306 s on 16 vCPUs (Intel Xeon).", "r²SCAN relaxations of forms, paths and saddles in the DFT code, 12 runs (143 atoms): 22 to 235 s each on one H100.", "force constants on the learned potential PET-MAD, from which DFT's optimiser starts, 9 runs (143 atoms): 41 to 556 s each on 8 vCPUs (AMD EPYC, Intel Xeon).", "search for forms and paths on the learned potential PET-MAD, 13 runs (80 to 143 atoms): 2 to 263 s each on 8 vCPUs (AMD EPYC, Intel Xeon).", "r²SCAN single point, with a search for lower electronic states, in the DFT code, 11 runs (143 to 432 atoms): 33 to 106 s each on one H100.", "PBEsol stresses of the perfect crystal, for its lattice, in the DFT code (3 atoms): 20 s on 16 vCPUs (AMD EPYC).", "PBEsol single point, with a search for lower electronic states, in the DFT code, 6 runs (143 to 432 atoms): 18 to 31 s each on one H100.", "RPBE stresses of the perfect crystal, for its lattice, in the DFT code (3 atoms): 19 s on 16 vCPUs (AMD EPYC).", "RPBE single point, with a search for lower electronic states, in the DFT code, 6 runs (143 to 432 atoms): 19 to 39 s each on one H100.", "r²SCAN single point, with a search for lower electronic states, in the DFT code (144 atoms): 37 s on one H200.", "PBEsol single point, with a search for lower electronic states, in the DFT code (144 atoms): 16 s on one H200.", "RPBE single point, with a search for lower electronic states, in the DFT code (144 atoms): 18 s on one H200.", "r²SCAN relaxations of forms, paths and saddles in the DFT code, 7 runs (80 atoms): 67 to 539 s each on 8 vCPUs (AMD EPYC 9755).", "r²SCAN single point, with a search for lower electronic states, in the DFT code, 8 runs (80 to 81 atoms): 231 to 558 s each on 8 vCPUs (AMD EPYC, AMD EPYC 9755).", "PBEsol single point, with a search for lower electronic states, in the DFT code, 5 runs (80 to 81 atoms): 141 to 199 s each on 8 vCPUs (AMD EPYC, AMD EPYC 9755).", "RPBE single point, with a search for lower electronic states, in the DFT code, 5 runs (80 to 81 atoms): 97 to 212 s each on 8 vCPUs (AMD EPYC, AMD EPYC 9755).", "r²SCAN relaxation (80 atoms): 80 s on 8 vCPUs (AMD EPYC 9755).", "rev-vdW-DF2 stresses of the perfect crystal, for its lattice, in the DFT code (3 atoms): 36 s on 16 vCPUs (Intel Xeon).", "rev-vdW-DF2 single point, with a search for lower electronic states, in the DFT code, 2 runs (80 to 81 atoms): 126 to 254 s each on 8 vCPUs (AMD EPYC, AMD EPYC 9755).", "r²SCAN relaxation (431 atoms): 24 s on one H100.", "rev-vdW-DF2 single point, with a search for lower electronic states, in the DFT code, 2 runs (431 to 432 atoms): 31 to 35 s each on one H100."]}